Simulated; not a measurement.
{"formula": "PdAuZnAl", "space_group": "F-43m", "property": "plasma frequency and Fermi velocity", "method": {"name": "r²SCAN", "program": "The DFT code and BoltzTraP2 26.3.1", "known_error": "In our tests on 28 metals, its plasma frequencies missed the measured ones by 13% in the median and were mostly too high, most of all in the magnets Fe and FeSn, at 1.7 and 2.6 times the measured."}, "notes": ["BoltzTraP2 interpolated the bands from 120 irreducible k-points. The sums over the Fermi surface are at 300 K, without spin–orbit coupling. The plasma frequency is Drude's, unscreened. All electrons are taken to have one mean free path λ, which isn't calculated. Correlations that make electrons heavier are left out."], "values": {"plasma_frequency_eV": 8.72, "rms_fermi_velocity_1e5_m_per_s": 12.9, "resistivity_times_mean_free_path_1e-16_ohm_m2": 8.36}, "structure": {"cell": {"a": 6.194}, "sites": [["Pd", "4a", 0, 0, 0], ["Au", "4b", 0.5, 0.5, 0.5], ["Zn", "4c", 0.25, 0.25, 0.25], ["Al", "4d", 0.75, 0.75, 0.75]], "relaxed_in": "r²SCAN", "starting_structure": "a calculated one from the Alexandria database"}, "ground_state": {"method": "r²SCAN", "program": "dft", "energy_above_hull_meV_per_atom": 55, "magnetic_order": "none"}, "notes_on_the_results": {"notes": ["On their own k-mesh, these sums have 0.26 states per eV and atom at the Fermi level."]}, "run_times": {"this_property": ["r²SCAN single point with band energies, 3 runs (4 atoms, 9×9×9 k-mesh): from 6 s (bands at 56 k-points) to 33 s (bands at 320 k-points) on 4 vCPUs (Intel Xeon), summing to 51 s.", "BoltzTraP2, band interpolation and Boltzmann transport, 2 runs (4 atoms, 3 bands): 5 s (56 irreducible k-points) and 6 s (120 irreducible k-points) on 4 vCPUs (AMD EPYC).", "Together these used 4.1 vCPU-minutes."]}}